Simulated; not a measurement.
{"formula": "CoPtZn6", "space_group": "Fmmm", "property": "electric field gradients and quadrupole couplings", "method": {"name": "r²SCAN", "program": "dft", "known_error": "These runs use the DFT code's usual PAW data, as the ground state did."}, "notes": ["The gradients are for atoms at rest. Vzz is the tensor's principal value of largest size. A coupling is the size of eQVzz/h, for the isotope's tabulated quadrupole moment Q (Stone, IAEA, INDC(NDS)-0833, 2021). A site's number counts its element's sites in the structure's order.", "Spin–orbit coupling is left out, which can move the gradients at and beside Pt. In our tests it moved some heavy elements' by next to nothing, and Bi's in Bi₂Se₃ by over half.", "We haven't compared a gradient at Pt with measurement, so the known error doesn't cover it.", "The remaining notes are on the crystal's structure and ground state.", "r²SCAN puts the magnetic metals Cr, Fe and Co too low in energy beside many of their compounds, so one that has been made can seem unstable, most of all where that element is among its competing phases.", "r²SCAN can give a metal moments that are too large, or that the real one lacks, and can choose the wrong order."], "caution": "Some of these results are doubtful; see the notes after them.", "structure": {"cell": {"a": 5.752, "b": 6.944, "c": 10.957}, "sites": [["Co", "4a", 0, 0, 0], ["Pt", "4b", 0, 0, 0.5], ["Zn", "8i", 0, 0, 0.2486], ["Zn", "16j", 0.25, 0.25, 0.1209]], "relaxed_in": "r²SCAN", "starting_structure": "a calculated one from the Alexandria database"}, "values": {"sites": {"Co": {"Vzz_1e21_V_per_m2": 6.07, "asymmetry": 0.6, "isotope": "59Co", "quadrupole_coupling_size_MHz": 61.6, "highest_NQR_line_MHz": 12.7}, "Pt": {"Vzz_1e21_V_per_m2": -8.09, "asymmetry": 0.03, "Vzz_axis": "along a (towards a neighbouring Co)"}, "Zn1": {"Vzz_1e21_V_per_m2": -4.22, "asymmetry": 0.08, "isotope": "67Zn", "quadrupole_coupling_size_MHz": 12.5, "highest_NQR_line_MHz": 3.73}, "Zn2": {"Vzz_1e21_V_per_m2": 1.79, "asymmetry": 0.71, "isotope": "67Zn", "quadrupole_coupling_size_MHz": 5.29, "highest_NQR_line_MHz": 1.47}}}, "ground_state": {"method": "r²SCAN", "program": "dft", "energy_above_hull_meV_per_atom": 93, "magnetic_order": "antiferromagnetic"}, "notes_on_the_results": {"notes": ["At Pt, a coarser mesh of k-points changes the gradient by 7%.", "By Löwdin's projections in the DFT code, Pt's d orbitals hold 9.37 electrons, and dxy + dx²−y² − (dxz + dyz)/2 − dz² is +0.02, with z along the axis of Vzz. These counts move charge from anions to cations, so they compare only between sites with like neighbours, and to about 0.03 electron. A positive imbalance makes Vzz more positive, but uneven p orbitals, which aren't counted, often outweigh it.", "The gradient at Pt is what is left of large parts that cancel.", "At Co, Zn1 and Zn2, a coarser mesh of k-points may change the gradient by up to a quarter, or by 0.04 × 10²¹ V/m² where it is small.", "The gradients are those of the magnetic state, whose order, uneven filling of the orbitals or slight distortion can give a site a gradient or an asymmetry that the structure's symmetry forbids. Where it makes a site's atoms differ, the largest is given. Vzz runs from +1.72 to +1.79 at Zn2. An NQR line leaves out the hyperfine field of that order, which would split it."]}, "run_times": {"this_property": ["r²SCAN single point with electric field gradients, 3 runs (32 atoms, 256 k-points, spin-polarised): 97 s to 5.8 min each on 16 vCPUs (Intel Xeon), summing to 11 min.", "r²SCAN search for the lowest filling of the orbitals with electric field gradients (32 atoms, 256 k-points, spin-polarised): 8.2 min on 16 vCPUs (Intel Xeon).", "r²SCAN single point with electric field gradients on a coarser k-mesh as a check (32 atoms, 120 k-points, spin-polarised): 77 s on 16 vCPUs (Intel Xeon).", "r²SCAN single point (32 atoms, 288 k-points, spin-polarised): 3.8 min on 16 vCPUs (Intel Xeon).", "Together these used 6.4 vCPU-hours."]}}